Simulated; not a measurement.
{"formula": "FrNbCl6", "space_group": "C2/c", "property": "refractive index and optical absorption", "method": {"name": "r²SCAN+rVV10 by independent particles, moved to HSE06's gap, without excitons, local fields, phonons or spin–orbit coupling", "program": "dft", "known_error": "In our tests on 54 crystals with direct gaps over 1.2 eV, it missed the refractive index measured below the gap by 3% on average, while Abbe numbers were about a quarter too high, and absorption near the edge was often only half the measured."}, "notes": ["The onsets share the error of HSE06's gap. We have no test on such crystals, and in our tests on other compounds of early transition metals HSE06 was usually wider than the measured gap, mostly an edge of absorption, by 0.4 to 1.0 eV.", "Coordinates of k are in the reciprocal axes of the conventional cell.", "The remaining notes are on the crystal's structure and ground state.", "Nearly all the compounds of Fr from which the hull is built are copies of like elements' compounds, so a missing competing phase is likelier than usual.", "The gap of a halide in r²SCAN+rVV10 is typically 25 to 35% too narrow, by our tests."], "values": {"refractive_index_at_long_wavelengths": 2.01, "electronic_permittivity": 4.05, "refractive_index_at_589_nm": 2.12, "refractive_index_at_589_nm_by_polarisation": {"nearly perpendicular to the ab plane": 2.11, "along b": 2.13, "at 9° from a": 2.14}, "birefringence_at_long_wavelengths": 0.017, "birefringence_at_589_nm": 0.026, "abbe_number": 11, "onset_of_direct_absorption_at_1_per_μm_eV": 3.51, "onset_above_band_gap_eV": 0.1, "onset_of_direct_absorption_at_10_per_μm_eV": 3.59, "direct_absorption_at_589_nm_per_μm": 0, "efficiency_of_an_ideal_solar_cell_0.5_μm_thick_by_direct_absorption_percent": 1.3}, "structure": {"cell": {"a": 12.206, "b": 6.27, "c": 12.308, "beta": 101.32}, "sites": [["Fr", "4e", 0, 0.1093, 0.25], ["Nb", "4c", 0.25, 0.25, 0], ["Cl", "8f", 0.0804, 0.3915, 0.8987], ["Cl", "8f", 0.1531, 0.0582, 0.5393], ["Cl", "8f", 0.2155, 0.4166, 0.1627]], "relaxed_in": "r²SCAN+rVV10", "starting_structure": "a guess, made by putting other elements into another crystal's structure, with its cell estimated from like compounds, by learned potentials and a fit to DFT's volumes"}, "ground_state": {"method": "r²SCAN+rVV10", "program": "dft", "energy_above_hull_meV_per_atom": 0, "magnetic_order": "none"}, "notes_on_the_results": {"notes": ["Every transition is moved up by 0.83 eV, which makes the least direct gap 3.43 eV, as in HSE06. That is also its band gap, to within 0.02 eV.", "The transition across r²SCAN+rVV10's least direct gap, at the zone-boundary point k = (0.5, 0.5, −0.5), is forbidden or nearly so: its Kane energy 2|p|²/m is under 0.01 eV. The first transition at that point whose mean Kane energy is 1 eV or more lies 0.36 eV higher.", "The polarisations' onsets lie close together: their spread, from where one reaches 1 per μm to where all do, is 0.04 eV.", "Up to 10 eV, the mean ε₂, smoothed by 0.1 eV, has peaks of 7.6 at 4.1 eV, 0.75 at 5.6 eV, 4.5 at 7.0 eV and 5.2 at 8.3 eV."]}, "run_times": {"this_property": ["HSE06 single point with band energies (16 atoms, 24 k-points, bands at 5 k-points): 14 s on 32 vCPUs (AMD EPYC).", "r²SCAN+rVV10 single point with independent-particle optics, 2 runs (16 atoms, 50 k-points): 27 s (1 k-point for the optics, 45 empty bands) and 2.4 min (92 empty bands, k·p interpolation between the k-points) on 16 vCPUs (AMD EPYC).", "Together these used 53 vCPU-minutes."]}}